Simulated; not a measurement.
{"formula": "Cs3TlMn2Br9", "space_group": "P-3m1", "property": "Bader charges", "method": {"name": "r²SCAN+U+rVV10 (U = 1.7 eV on Mn), with Bader's analysis of the density", "program": "our DFT code", "known_error": "In our tests on over 100 crystals, our DFT code's and VASP's mean charges of an element differed by 0.01 e in the median, and by about 0.3 e at most, in perchlorates, where our DFT code's match a calculation with all the electrons."}, "notes": ["Sites are numbered by element in the order of the structure's list, and are given only where an element's atoms differ by 0.05 e or more.", "A Bader charge is not an oxidation state: in a salt it's usually smaller, and in an alloy it also counts how the atoms share the space.", "Our own script averages the atoms' charges, and gives any maximum of the density on a bond between two like atoms of a non-metal or metalloid to those atoms.", "Electrons between the atoms, as in an electride, count as an atom's unless the density has a maximum there.", "The values leave out spin–orbit coupling.", "The remaining notes are on the crystal's structure and ground state.", "r²SCAN+U+rVV10 can choose the wrong magnetic order, or give one to a crystal that really has none."], "caution": "The crystal's structure or ground state is in some doubt; see the notes after the results.", "structure": {"cell": {"a": 7.76, "c": 9.546}, "sites": [["Cs", "1a", 0, 0, 0], ["Cs", "2d", "1/3", "2/3", 0.3338], ["Tl", "1b", 0, 0, 0.5], ["Mn", "2d", "1/3", "2/3", 0.8434], ["Br", "3e", 0.5, 0, 0], ["Br", "6i", 0.1752, 0.8248, 0.6802]], "relaxed_in": "r²SCAN+U+rVV10 (U = 1.7 eV on Mn)", "starting_structure": "a calculated one from the Alexandria database"}, "values": {"mean_charges_e": {"Cs": 0.87, "Tl": 0.86, "Mn": 1.36, "Br": -0.69}, "charges_of_unlike_sites_e": {"Br1": -0.74, "Br2": -0.66}, "mean_basin_volumes_Å3": {"Cs": 39.0, "Tl": 23.5, "Mn": 12.0, "Br": 37.0}}, "ground_state": {"method": "r²SCAN+U+rVV10", "program": "our DFT code", "energy_above_hull_meV_per_atom": 36, "magnetic_order": "antiferromagnetic"}, "notes_on_the_results": {"notes": ["The remaining notes are on the crystal's structure and ground state.", "The ground state's Fermi level lies about 1.0 eV below a gap of about 2.4 eV, with 2 holes between them for every 30 atoms.", "The crystal comes out as a metal with its U, which suits insulators: a U favours moments, and an order of charges or orbitals that would open a gap can be missed."]}, "run_times": {"this_property": ["Our DFT code, r²SCAN+U+rVV10 single point with Bader charges (30 atoms, 144 k-points, spin-polarised): 53 s on 16 vCPUs (AMD EPYC)."]}}